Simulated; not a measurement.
{"formula": "NaPO3", "space_group": "P2_1/c", "property": "orbital make-up of the electronic states", "method": {"name": "r²SCAN, with Löwdin's projections of the states", "program": "our DFT code", "known_error": "In our tests on 61 crystals, our DFT code and VASP agreed within 0.05 eV on a centre and 1 point on a share nine times in ten, but another choice of orbitals often changes a share by 10 to 60% of itself, and typically moves a centre by 0.1 eV, or by 0.3 for an early metal's d and 0.7 for a metal's p."}, "notes": ["Our DFT code projects the states on free atoms' orbitals, made orthogonal by Löwdin's method, and our own script averages over energy, so counts and shares are approximate.", "A shell's centre is the mean energy of the middle 80% of its filled states, over all its element's atoms, and its marks are the means around their 10% and 90% points. Its count includes its share of the bonds, so a formally empty shell has one too.", "What a shell has below the lowest energy that is counted, as in the 2s bands of N, O and F, is left out, so its count can be short.", "Energies are from the valence-band top, and states are counted down to −12 eV. A shell may have gaps between its marks, so its centre is a mean and needn't be a level. Weight in a distant band can pull a mark far out, and the centre too.", "The shares of the highest filled and the lowest empty state are means over any states that are degenerate with them. Those within 0.3 eV can differ, since a flatter band nearby can outweigh that state.", "The remaining notes are on the crystal's structure and ground state.", "A real form can lie above another if it is made at high pressure or temperature. DFT can also misrank two forms, as r²SCAN puts rutile above anatase, and hcp Co above bcc.", "The gap in r²SCAN is typically 20 to 30% too narrow, by our tests."], "caution": "Some of these results are doubtful; see the notes after them.", "values": {"filled_shells": {"P 3p": {"electrons_per_atom": 1.2, "centre_eV": -5.2, "lower_mark_eV": -9.7, "upper_mark_eV": -1.6}, "O 2p": {"electrons_per_atom": 5.0, "centre_eV": -2.43, "lower_mark_eV": -6.6, "upper_mark_eV": -0.3}}, "shares_within_0.3_eV_of_the_valence_band_top_percent": {"O 2p": 97, "P 3p": 1, "the rest": 2}, "shares_within_0.3_eV_of_the_conduction_band_bottom_percent": {"O 2p": 4, "the rest": 96}, "shares_of_the_highest_filled_state_percent": {"O 2p": 98, "the rest": 1}, "shares_of_the_lowest_empty_state_percent": {"O 2p": 2, "the rest": 98}}, "structure": {"cell": {"a": 7.624, "b": 5.978, "c": 13.127, "beta": 121.14}, "sites": [["Na", "4e", 0.1964, 0.07, 0.3041], ["Na", "4e", 0.1882, 0.6721, 0.5014], ["P", "4e", 0.2776, 0.1561, 0.596], ["P", "4e", 0.3418, 0.575, 0.311], ["O", "4e", 0.1543, 0.6479, 0.3105], ["O", "4e", 0.1805, 0.1446, 0.1157], ["O", "4e", 0.1911, 0.0636, 0.4746], ["O", "4e", 0.2858, 0.5536, 0.1748], ["O", "4e", 0.4549, 0.1273, 0.8784], ["O", "4e", 0.4812, 0.7026, 0.8492]], "relaxed_in": "r²SCAN", "starting_structure": "a measured one from the Crystallography Open Database"}, "ground_state": {"method": "r²SCAN", "program": "our DFT code", "energy_above_hull_meV_per_atom": 7, "magnetic_order": "none"}, "notes_on_the_results": {"notes": ["The rest of the states lies in shells that aren't named, such as most elements' outer s, or in no orbital, as between the atoms. At the conduction-band bottom it is so large that the named shells are a poor description. Most metals' empty p shells aren't projected on, so their neighbours' counts and shares take in part of that weight.", "The remaining notes are on the crystal's structure and ground state.", "The crystal lies 7 meV per atom above another structure of this formula, one from the Materials Project in space group P-1."]}, "run_times": {"this_property": ["Our DFT code, r²SCAN single point with density of states (40 atoms, 60 k-points, 400-point k-mesh for the density of states): 1.7 min on 16 vCPUs (Intel Xeon)."]}}